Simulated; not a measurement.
{"formula": "Fe2InBr6Cl2", "space_group": "P1", "property": "effective masses", "method": {"name": "r²SCAN+U+rVV10 without spin–orbit coupling or phonons, as the bare bands' conductivity masses, averaged over each edge's carriers at 300 K", "program": "The DFT code and BoltzTraP2 26.3.1"}, "notes": ["A carrier's mass is the harmonic mean over directions.", "The distance to the next band is the least at one k-point, among the states within 0.1 eV of the edge.", "Spin–orbit coupling on its heavy atoms can change the masses markedly.", "The moments are held in their order, which a real crystal may have lost at 300 K. Another order, even of nearly the same energy, can halve or double a heavy mass.", "Values are capped at 50 mₑ. A heavier mass is only rough, and the interpolation's noise can make it far too light.", "These masses can depend strongly on the U, and with the same U two codes differed by a quarter in one of our tests. Real carriers in such a crystal may hop as small polarons, which are left out.", "The remaining notes are on the crystal's structure and ground state.", "In our tests on five chlorides and bromides, the gap in r²SCAN with a U was up to 1.5 eV too narrow.", "r²SCAN+U+rVV10 can choose the wrong magnetic order, or give one to a crystal that really has none.", "With a U, an order of the d orbitals can distort a crystal far more than it really does."], "caution": "Some of these results are doubtful; see the notes after them.", "structure": {"cell": {"a": 6.626, "b": 6.642, "c": 9.148, "alpha": 89.05, "beta": 88.63, "gamma": 60.44}, "sites": [["Fe", "1a", 0, 0, 0], ["Fe", "1a", 0.3247, 0.3224, 0.5342], ["In", "1a", 0.6649, 0.6582, 0.257], ["Br", "1a", 0.0159, 0.6421, 0.1125], ["Br", "1a", 0.3344, 0.6649, 0.4538], ["Br", "1a", 0.3464, 0.9993, 0.1028], ["Br", "1a", 0.6442, 0.3329, 0.1109], ["Br", "1a", 0.6658, 0.9775, 0.4529], ["Br", "1a", 0.9797, 0.3285, 0.4523], ["Cl", "1a", 0.3185, 0.3221, 0.767], ["Cl", "1a", 0.9854, 0.9801, 0.7635]], "relaxed_in": "r²SCAN+U+rVV10 (U = 2.5 eV on Fe)", "starting_structure": "a calculated one from the Alexandria database"}, "values": {"electron_mass_mₑ": 9.5, "electron_masses_by_direction_mₑ": {"along a": 3.3, "at 8° from the normal to the ac plane": "over 50", "at 8° from c": "over 50"}, "electron_mass_within_layers_mₑ": 6.4, "electron_density_of_states_mass_mₑ": 9.0, "effective_density_of_conduction_states_at_300_K_per_cm3": 6.7e+20, "distance_to_the_next_conduction_band_of_its_spin_eV": 0.03, "hole_mass_mₑ": 6.2, "hole_masses_by_direction_mₑ": {"along a": 2.2, "at 23° from [1−1−1]": "over 50", "at 19° from [01−1]": "over 50"}, "hole_mass_within_layers_mₑ": 4.2, "hole_density_of_states_mass_mₑ": 6.8, "effective_density_of_valence_states_at_300_K_per_cm3": 4.5e+20, "distance_to_the_next_valence_band_of_its_spin_eV": 0.52}, "ground_state": {"method": "r²SCAN+U+rVV10", "program": "dft", "energy_above_hull_meV_per_atom": 143, "magnetic_order": "antiferromagnetic"}, "notes_on_the_results": {"notes": ["Electrons: 3.29 mₑ along a, 110 at 8° from the normal to the ac plane and 500 at 8° from c, with a harmonic mean of 9.52. Within the layers the mass runs from 3.29 mₑ along a to 110 normal to the ac plane, with a harmonic mean of 6.39, or 6.18 with the heavier counted as 50. Their density-of-states mass, with all bands and valleys, is 8.96 mₑ. At the edge's own wavevector, the next band of its spin lies 0.13 eV higher. Among the states within 0.1 eV of the edge, that vertical distance falls to about 0.03 eV.", "Holes: 2.16 mₑ along a, 72 at 23° from [1−1−1] and 210 at 19° from [01−1], with a harmonic mean of 6.24. Within the layers the mass runs from 2.16 mₑ along a to 100 normal to the ac plane, with a harmonic mean of 4.24, or 4.15 with the heavier counted as 50. Their density-of-states mass, with all bands and valleys, is 6.81 mₑ. At the edge's own wavevector, the next band of its spin lies 0.66 eV lower. Among the states within 0.1 eV of the edge, that vertical distance falls to about 0.52 eV.", "The magnetic cell is twice as large as the crystal's primitive cell. That folds the bands, so the next band can be the same one, brought from another wavevector.", "The remaining notes are on the crystal's structure and ground state.", "The crystal's relaxation began in space group P-3 with 11 atoms in the primitive cell, and didn't keep that symmetry."], "on_the_method": {"known_error": "We have no test on magnets or on bands as narrow as its electrons' and holes', whose masses depend strongly on the functional and the U, and whose real carriers often hop as small polarons."}}, "run_times": {"this_property": ["r²SCAN+U+rVV10 single point with band energies, 5 runs (22 atoms, 60 k-points, spin-polarised): from 58 s (bands at 33 k-points) to 7.2 min (bands at 320 k-points) on 16 vCPUs (Intel Xeon), summing to 20 min.", "BoltzTraP2, band interpolation and Boltzmann transport (22 atoms, 12 bands, 320 irreducible k-points): 5 s on 4 vCPUs (AMD EPYC).", "Together these used 5.3 vCPU-hours."]}}